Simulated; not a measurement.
{"formula": "Y2S3", "space_group": "P2_1/m", "property": "an insulator's optical gap, which is its quasiparticle gap less the exciton's binding", "method": {"name": "G₀W₀ with the Wannier–Mott model, starting from the crystal as relaxed in r²SCAN", "program": "dft", "as_run": ["Optical gap by G₀W₀, with the Wannier–Mott model in place of the Bethe–Salpeter equation, in the DFT code, from r²SCAN's states on its structure from r²SCAN. Spin–orbit coupling, phonons and the ions' screening are left out."], "by_quantity": ["optical gap: G₀W₀ and the Wannier–Mott model, for the lowest exciton, which may be dark or indirect; with the binding by the Wannier–Mott model"], "in_general": "The lowest singlet exciton's binding energy is taken off G₀W₀'s gap from r²SCAN, which copper can make 1 eV too low. Spin–orbit coupling, phonons and the ions' screening are left out. The result missed 45 measured optical gaps above 3 eV by 0.4 eV on average, against HSE06's 0.8. It was 0.3 eV too high in d⁰ and f⁰ oxides under 5 eV, probably partly because our basis is incomplete, and averaged 0.3 too low above 5 eV. The DFT code calculates the quasiparticle levels and solves the equation. Our own scripts extrapolate both in k-points and basis, subtract the binding from the gap, and use the Wannier–Mott formula for an exciton that is too wide.", "caveats": ["No parameter was fitted to measurement, but r²SCAN is G₀W₀'s usual start here because it came nearest to measured gaps in tests, which may have included this crystal."]}, "notes": ["Optical gap by G₀W₀, with the Wannier–Mott model in place of the Bethe–Salpeter equation, in the DFT code, from r²SCAN's states on its structure from r²SCAN. Spin–orbit coupling, phonons and the ions' screening are left out."], "caution": "Some of these results are doubtful; see the notes after them.", "structure": {"cell": {"a": 10.201, "b": 4.033, "c": 17.646, "beta": 98.63}, "sites": [["Y", "2e", 0.013, 0.25, 0.101], ["Y", "2e", 0.3112, 0.25, 0.4798], ["Y", "2e", 0.3126, 0.25, 0.7796], ["Y", "2e", 0.3757, 0.25, 0.0699], ["Y", "2e", 0.6702, 0.25, 0.7185], ["Y", "2e", 0.9513, 0.25, 0.3852], ["S", "2e", 0.1323, 0.25, 0.9687], ["S", "2e", 0.1816, 0.25, 0.3184], ["S", "2e", 0.2306, 0.25, 0.6273], ["S", "2e", 0.4484, 0.25, 0.9248], ["S", "2e", 0.4928, 0.25, 0.2319], ["S", "2e", 0.5491, 0.25, 0.5757], ["S", "2e", 0.7897, 0.25, 0.8687], ["S", "2e", 0.8619, 0.25, 0.2177], ["S", "2e", 0.8844, 0.25, 0.5327]], "relaxed_in": "r²SCAN", "starting_structure": "a measured one from the Crystallography Open Database"}, "values": {"optical_gap_by_G₀W₀_and_the_Wannier–Mott_model_in_eV": "2.77 (with the binding by the Wannier–Mott model)", "energy_of_the_lowest_direct_exciton_by_G₀W₀_and_the_Wannier–Mott_model_in_eV": 2.77, "excess_of_the_least_direct_gap_over_the_band_gap_by_G₀W₀_before_the_exciton_in_eV": 0, "binding_energy_of_the_exciton_that_the_optical_gap_counts_in_eV": "0.14 (by the Wannier–Mott model)", "band_gap_by_G₀W₀_before_the_exciton_in_eV": 2.91, "is_found_to_have_a_dark_or_weak_lowest_exciton_with_no_bright_line_within_0.4_eV_(counted_as_no_if_its_brightness_isn't_calculated)": false}, "notes_on_the_results": {"notes": ["Band gap by G₀W₀: 2.91 eV, direct, at Γ.", "The exciton is too wide for the equation's k-meshes, so its binding there isn't settled. The Wannier–Mott model stands in, with r²SCAN's masses and an electronic permittivity of 5.97 by perturbation theory. It gives a binding energy of 0.14 eV. The exciton's brightness isn't calculated.", "Optical gap: 2.77 eV, with a numerical error of about 0.09 eV."], "on_the_method": {"caveats": ["The exciton is too wide for the equation's k-meshes, so its binding there isn't settled. The Wannier–Mott model stands in, with r²SCAN's masses and an electronic permittivity of 5.97 by perturbation theory. It gives a binding energy of 0.14 eV."], "uncertainty_of_the_calculation": {"optical gap": "0.09 eV"}}}, "run_times": {"this_calculation": ["G₀W₀@r²SCAN quasiparticle energies with their ground state, 2 runs (30 atoms): 37 s (4 k-points, 1,750 bands, 100 eV screening cutoff) and 90 s (2 k-points, 3,574 bands, 165 eV screening cutoff) on 16 vCPUs (AMD EPYC).", "G₀W₀@r²SCAN quasiparticle energies with their ground state, 2 runs (30 atoms): 61 s (10 k-points, 1,750 bands, 100 eV screening cutoff) and 4.5 min (2 k-points, 6,953 bands, 260 eV screening cutoff) on 60 vCPUs (AMD EPYC).", "G₀W₀@r²SCAN quasiparticle energies with their ground state, 2 runs (30 atoms, 2 k-points): 3.9 min (1,750 bands, 100 eV screening cutoff) and 5.5 min (1,873 bands, 105 eV screening cutoff) on 4 vCPUs (Intel Xeon).", "r²SCAN single point with band energies, 3 runs (30 atoms): from 12 s (60 k-points, bands at 8 k-points) to 26 s (60 k-points, bands at 53 k-points) on 16 vCPUs, summing to 56 s.", "r²SCAN DFPT permittivity and Born charges with their ground state (30 atoms, 36 k-points, 144-point k-mesh for the field's response in a reduced basis): 8.9 min on 16 vCPUs (AMD EPYC).", "BSE@r²SCAN singlet and triplet excitons with their ground state and RPA screening, 3 runs (30 atoms, 17 valence and 8 conduction bands, 576 empty bands in the screening, 50 eV screening cutoff): from 90 s (10 k-points) to 2.7 min (18 k-points) on 16 vCPUs (AMD EPYC), summing to 5.8 min.", "Together these used 11 vCPU-hours."]}}